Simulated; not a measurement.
{"formula": "Li3LaU2Se6", "space_group": "C2/m", "property": "orbital make-up of the electronic states", "method": {"name": "r²SCAN, with Löwdin's projections of the states", "program": "our DFT code", "known_error": "In our tests on 61 crystals, our DFT code and VASP agreed within 0.05 eV on a centre and 1 point on a share nine times in ten, but another choice of orbitals often changes a share by 10 to 60% of itself, and typically moves a centre by 0.1 eV, or by 0.3 for an early metal's d and 0.7 for a metal's p."}, "notes": ["Our DFT code projects the states on free atoms' orbitals, made orthogonal by Löwdin's method, and our own script averages over energy, so counts and shares are approximate.", "A shell's centre is the mean energy of the middle 80% of its filled states, over all its element's atoms, and its marks are the means around their 10% and 90% points. Its count includes its share of the bonds, so a formally empty shell has one too.", "In reality the 5f states of U are much changed by spin–orbit coupling and by correlation, which are left out, so their figures are only a rough guide.", "The shares of the highest filled and the lowest empty state are means over any states that are degenerate with them. Those within 0.3 eV can differ, since a flatter band nearby can outweigh that state.", "The rest of the states lies in shells that aren't named, such as most elements' outer s, or in no orbital, as between the atoms. Most metals' empty p shells aren't projected on, so their neighbours' counts and shares take in part of that weight.", "The d shells of La and U are wide enough to take in part of the neighbours' states, so their weight in the filled states can be too high.", "The f shell of La is empty in the free atom, so its count is mixed in from other states, and its weight in the filled states depends much on the projection.", "These states are calculated without spin–orbit coupling, which would split Se 4p, and could mix or swap the make-up of the band edges.", "The remaining notes are on the crystal's structure and ground state.", "A partly filled 5f shell has several states in r²SCAN, and a calculation can end in one that is up to 0.1 eV per atom above the lowest, with another gap and another ranking of the magnetic orders.", "The ground state's moments on uranium are the spins alone, without the orbital moments that spin–orbit coupling brings. The real moments on uranium, and their order, may be quite different, or they may vanish.", "r²SCAN puts the filled 5f levels of uranium too high and the empty ones too low, so the real gap may be much wider than r²SCAN's.", "r²SCAN can choose the wrong magnetic order, or give one to a crystal that really has none."], "caution": "The crystal's structure or ground state is in some doubt; see the notes after the results.", "structure": {"cell": {"a": 7.304, "b": 12.654, "c": 6.971, "beta": 110.39}, "sites": [["Li", "2a", 0, 0, 0], ["Li", "4g", 0, 0.3297, 0], ["La", "2d", 0, 0.5, 0.5], ["U", "4h", 0, 0.1663, 0.5], ["Se", "4i", 0.2469, 0, 0.7602], ["Se", "8j", 0.2444, 0.1699, 0.2418]], "relaxed_in": "r²SCAN", "starting_structure": "a calculated one from the Alexandria database"}, "values": {"filled_shells": {"La 5d": {"electrons_per_atom": 1.8, "centre_eV": null, "lower_mark_eV": null, "upper_mark_eV": -1.7}, "La 4f": {"electrons_per_atom": 0.2, "centre_eV": -2.66, "lower_mark_eV": -4.0, "upper_mark_eV": -0.6}, "U 6d": {"electrons_per_atom": 2.0, "centre_eV": null, "lower_mark_eV": null, "upper_mark_eV": -2.5}, "U 5f": {"electrons_per_atom": 3.1, "centre_eV": -0.48, "lower_mark_eV": -2.4, "upper_mark_eV": -0.1}, "Se 4p": {"electrons_per_atom": 4.7, "centre_eV": -3.44, "lower_mark_eV": -4.6, "upper_mark_eV": -2.5}}, "shares_within_0.3_eV_of_the_valence_band_top_percent": {"U 5f": 84, "Se 4p": 7, "U 6d": 4, "La 5d": 3, "La 4f": 1, "the rest": 1}, "shares_within_0.3_eV_of_the_conduction_band_bottom_percent": {"U 6d": 47, "La 5d": 24, "U 5f": 11, "Se 4p": 11, "La 4f": 1, "the rest": 6}, "shares_of_the_highest_filled_state_percent": {"U 5f": 84, "Se 4p": 12, "La 4f": 2, "U 6d": 1, "the rest": 1}, "shares_of_the_lowest_empty_state_percent": {"U 6d": 52, "La 5d": 29, "Se 4p": 9, "U 5f": 3, "the rest": 7}, "other_spins_edge_below_the_valence_band_top_eV": 2.06, "other_spins_edge_above_the_conduction_band_bottom_eV": 0.38, "top_and_bottom_have_opposite_spins": false}, "ground_state": {"method": "r²SCAN", "program": "our DFT code", "energy_above_hull_meV_per_atom": 29, "magnetic_order": "ferromagnetic", "kind_of_order_is_decided_in_this_method": false}, "notes_on_the_results": {"notes": ["Part of La 5d lies far down, among the s bands, which pull its lower mark down to −11.5 eV, and can pull its centre too, which comes out at −4.22 eV, so neither is given as a value.", "Part of U 6d lies far down, among the s bands, which pull its lower mark down to −13.3 eV, and can pull its centre too, which comes out at −4.75 eV, so neither is given as a value.", "Energies are from the valence-band top, and states are counted down to −12 eV, or −17 for La 5d, U 6d and Se 4p. A shell may have gaps between its marks, so its centre is a mean and needn't be a level. Weight in a distant band can pull a mark far out, and the centre too.", "The remaining notes are on the crystal's structure and ground state.", "The magnetic order is undecided, since an order that lay near or below parallel spins in rougher runs has no final run on this structure.", "A distortion to a lower symmetry shifts atoms by up to 0.01 Å, which is averaged out in the structure that is given."]}, "run_times": {"this_property": ["Our DFT code, r²SCAN single point with density of states, with its SCF unconverged (24 atoms, 100 k-points, 336-point k-mesh for the density of states, spin-polarised): 6.1 min on 16 vCPUs (AMD EPYC).", "Our DFT code, r²SCAN single point with density of states (24 atoms, 100 k-points, 336-point k-mesh for the density of states, spin-polarised): 21 min on 32 vCPUs (Intel Xeon).", "Together these used 13 vCPU-hours."]}}